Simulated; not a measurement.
{"formula": "Zr3N4", "space_group": "I-43d", "property": "point defect", "of": {"defect": "P on N's site"}, "method": {"name": "HSE06 supercell at one k-point, with the atoms held where r²SCAN left them after a search in PBEsol, and corrected for its size", "program": "VASP 6.6.1, with our DFT code for the band gap and the permittivities, and pydefect 0.10.1 for the correction", "known_error": "This sort of defect wasn't checked systematically, but donors' levels deeper than 0.1 eV were 0.3 eV from measured ones on average, and anion vacancies' 0.5 eV."}, "notes": ["An electron that might trap itself beside it wasn't sought. Only the nearest neighbours are listed, so longer bonds may be left out.", "The remaining notes are on the crystal's structure and ground state.", "The measured crystal that matches it was made under high pressure, and may be only metastable at normal pressure.", "A real form can lie above another if it is made at high pressure or temperature. DFT can also misrank two forms, as r²SCAN puts rutile above anatase, and hcp Co above bcc."], "caution": "The crystal's structure or ground state is in some doubt; see the notes after the results.", "structure": {"cell": {"a": 6.776}, "sites": [["Zr", "12a", 0.375, 0, 0.25], ["N", "16c", 0.0647, 0.0647, 0.0647]], "relaxed_in": "r²SCAN", "starting_structure": "a measured one from the Crystallography Open Database"}, "values": {"host_band_gap_eV": 1.56, "stable_charges": [2, 0], "transition_levels": [{"charges": "+2/0", "above_valence_band_eV": 0.61, "below_conduction_band_eV": 0.95}]}, "ground_state": {"method": "r²SCAN", "program": "our DFT code", "energy_above_hull_meV_per_atom": 61, "magnetic_order": "none"}, "notes_on_the_results": {"notes": ["Charges from +2 to −2 were calculated, in a supercell of 56 atoms whose images lie 9.6 Å apart. There, at one mean-value k-point, away from Γ, VASP relaxed 14 defect structures with PBEsol, and then, with r²SCAN, the best at each charge that the defect held. A relaxation stops, often at its first step in the second functional, once it is predicted to gain under 4 meV more in the first or 8 meV in the second, and that gain is counted. One that runs out of steps may have up to 50 meV left. The size correction (after Kumagai and Oba) uses a static permittivity of 44.", "VASP then ran HSE06 on three of the defect's structures and on the perfect cell, with the atoms held. Those are the states that were stable in r²SCAN or might become so, and the hybrid hasn't tested any other charge. The valence-band top is the perfect cell's highest level, moved by r²SCAN's step from its k-point to the true top, and the gap of 1.6 eV is HSE06's by our DFT code.", "As the Fermi level rises through the gap, the defect's charge goes from +2 to 0. (+2/0) lies 0.61 eV above the valence-band top and 0.95 eV below the conduction-band bottom. It takes more than one electron at once (negative U), and there the charge +1 lies 0.46 eV higher. No negative state was found to be stable in the gap.", "Counting from the valence-band top, the study from r²SCAN's energies, in the same gap, has (+2/0) at 0.61 eV.", "At a charge of 0, it has 6 Zr at 2.45 to 2.51 Å and 4 N at 2.65 to 2.89 Å, where N had 6 Zr at 2.22 to 2.49 Å and 4 N at 2.66 to 2.93 Å. At a charge of +2, it has 3 N at 1.79 to 2.83 Å and 4 Zr at 2.42 to 2.65 Å, where N had 6 Zr at 2.22 to 2.49 Å and 3 N at 2.66 Å (of which 2 Zr are now 2.52 to 2.64 Å away), and lies 0.4 Å off the site.", "The remaining notes are on the crystal's structure and ground state.", "The crystal lies 61 meV per atom above another structure of this formula, one from the Materials Project in space group Pnma.", "At its size, the gap in r²SCAN is typically 20 to 40% too narrow, by our tests, and can be under half the real one."]}, "run_times": {"this_property": ["Our DFT code, r²SCAN single point (14 atoms, 4×4×4 k-mesh): 8 s on 4 vCPUs (AMD EPYC).", "Our DFT code, HSE06 single point with band energies (14 atoms, 5×5×5 k-mesh, bands at 1 k-point): 42 s on 16 vCPUs (AMD EPYC).", "Our DFT code, r²SCAN single point with band energies (14 atoms, 5×5×5 k-mesh, bands at 4 k-points): 7 s on 4 vCPUs (AMD EPYC).", "Our DFT code, r²SCAN DFPT Γ-point phonons, permittivity and Born charges with their ground state (14 atoms, 6×6×6 k-mesh, further k-points of its own for the field's response): 42 s on 16 vCPUs (AMD EPYC).", "pydefect, finite-size charge corrections, 17 runs: 2 to 3 s each on 4 vCPUs, summing to 37 s.", "Its runs, timed or not, include those on the perfect crystal, and the semilocal search for the defect's structures."]}}